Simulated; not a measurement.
{"formula": "Sc2MgNb", "space_group": "Cmmm", "property": "Bader charges", "method": {"name": "r²SCAN, with Bader's analysis of the density", "program": "our DFT code", "known_error": "In our tests on over 100 crystals, our DFT code's and VASP's mean charges of an element differed by 0.01 e in the median, and by about 0.3 e at most, in perchlorates, where our DFT code's match a calculation with all the electrons."}, "notes": ["A Bader charge is not an oxidation state: in a salt it's usually smaller, and in an alloy it also counts how the atoms share the space.", "Our own script averages the atoms' charges, and gives any maximum of the density on a bond between two like atoms of a non-metal or metalloid to those atoms.", "Electrons between the atoms, as in an electride, count as an atom's unless the density has a maximum there."], "values": {"mean_charges_e": {"Sc": 1.04, "Mg": -0.5, "Nb": -1.58}, "mean_basin_volumes_Å3": {"Sc": 15.3, "Mg": 26.5, "Nb": 30.7}}, "structure": {"cell": {"a": 3.97, "b": 4.577, "c": 9.665}, "sites": [["Sc", "4k", 0, 0, 0.2703], ["Mg", "2b", 0.5, 0, 0], ["Nb", "2c", 0.5, 0, 0.5]], "relaxed_in": "r²SCAN", "starting_structure": "a calculated one from the Alexandria database"}, "ground_state": {"method": "r²SCAN", "program": "our DFT code", "energy_above_hull_meV_per_atom": 75, "magnetic_order": "none"}, "run_times": {"this_property": ["Our DFT code, r²SCAN single point with Bader charges (4 atoms, 2,420 k-points): 27 s on 4 vCPUs (AMD EPYC)."]}}